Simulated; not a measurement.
{"formula": "Ba3UTe7", "space_group": "Imm2", "property": "Bader charges", "method": {"name": "r²SCAN+rVV10, with Bader's analysis of the density", "program": "our DFT code", "known_error": "In our tests on over 100 crystals, our DFT code's and VASP's mean charges of an element differed by 0.01 e in the median, and by about 0.3 e at most, in perchlorates, where our DFT code's match a calculation with all the electrons."}, "notes": ["Sites are numbered by element in the order of the structure's list, and are given only where an element's atoms differ by 0.05 e or more.", "A Bader charge is not an oxidation state: in a salt it's usually smaller, and in an alloy it also counts how the atoms share the space.", "Our own script averages the atoms' charges, and gives any maximum of the density on a bond between two like atoms of a non-metal or metalloid to those atoms.", "Electrons between the atoms, as in an electride, count as an atom's unless the density has a maximum there.", "The values leave out spin–orbit coupling.", "The remaining notes are on the crystal's structure and ground state.", "A partly filled 5f shell has several states in r²SCAN, and a calculation can end in one that is up to 0.1 eV per atom above the lowest, with another gap and another ranking of the magnetic orders. In our tests, r²SCAN's volumes for metals with moments on uranium ran from 4% too small to 7% too large.", "DFT can miss strong correlation in the 5f bands of uranium, so the real states at the Fermi level may be quite different.", "r²SCAN+rVV10 can give a metal moments that are too large, or that the real one lacks, and can choose the wrong order."], "caution": "The crystal's structure or ground state is in some doubt; see the notes after the results.", "structure": {"cell": {"a": 6.204, "b": 13.156, "c": 10.137}, "sites": [["Ba", "2a", 0, 0, 0], ["Ba", "4d", 0, 0.261, 0.2885], ["U", "2b", 0, 0.5, 0.9068], ["Te", "2a", 0, 0, 0.3492], ["Te", "4c", 0.2749, 0, 0.6921], ["Te", "4d", 0, 0.2674, 0.9448], ["Te", "4d", 0, 0.3954, 0.6135]], "relaxed_in": "r²SCAN+rVV10", "starting_structure": "a calculated one, made by putting other elements into a structure from the Materials Project or the Crystallography Open Database and relaxing it with the learned potential PET-OMat"}, "values": {"mean_charges_e": {"Ba": 1.39, "U": 1.79, "Te": -0.85}, "charges_of_unlike_sites_e": {"Te1": -1.12, "Te2": -0.63, "Te3": -1.17, "Te4": -0.63}, "mean_basin_volumes_Å3": {"Ba": 28.7, "U": 22.2, "Te": 43.5}}, "ground_state": {"method": "r²SCAN+rVV10", "program": "our DFT code", "energy_above_hull_meV_per_atom": 39, "magnetic_order": "ferromagnetic", "kind_of_order_is_decided_in_this_method": false}, "notes_on_the_results": {"notes": ["The remaining notes are on the crystal's structure and ground state.", "The ground state's moments on uranium are the spins alone, without the orbital moments that spin–orbit coupling brings. The real moments on uranium, and their order, may be quite different, and in many such metals they vanish.", "The magnetic order is undecided, since an order that lay near or below parallel spins in rougher runs has no final run on this structure.", "A distortion to a lower symmetry strains the crystal by up to 0.2% and shifts atoms by up to 0.01 Å, which is averaged out in the structure that is given.", "The ground state's bands, in r²SCAN+rVV10, touch or overlap only slightly, and that functional can close a real gap.", "Spin–orbit coupling takes the ground state's density of states at the Fermi level from 0.04 to 0.12 per eV per atom."]}, "run_times": {"this_property": ["Our DFT code, r²SCAN+rVV10 single point with Bader charges, with its SCF unconverged (22 atoms, 128 k-points, spin-polarised): 36 min on 16 vCPUs (Intel Xeon).", "Our DFT code, r²SCAN+rVV10 single point with Bader charges (22 atoms, 128 k-points, spin-polarised): 46 min on 32 vCPUs (Intel Xeon).", "Together these used 34 vCPU-hours."]}}